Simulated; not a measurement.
{"formula": "NpMnCoP2", "space_group": "I-4m2", "property": "magnetic ground state among collinear orders", "method": {"name": "r²SCAN", "program": "dft", "known_error": "On compounds of Ce, Yb and the actinides in our tests, it told rightly whether a magnet has a net moment or is an antiferromagnet in 29 of 41, and gave moments to 30 of 43 that have no magnetic order."}, "notes": ["The moments are spins alone, and a site's is that within a sphere whose radius is about 0.4 of its atom's shortest bond.", "The values with spin–orbit coupling rest on a further run, with no atom moved and the spins started along c. All the others leave it out. A small change in an actinide's spin doesn't show that the coupling matters little.", "r²SCAN puts the magnetic metals Cr, Fe and Co too low in energy beside many of their compounds, so one that has been made can seem unstable, most of all where that element is among its competing phases.", "A partly filled 5f shell has several states in r²SCAN, and a calculation can end in one that is up to 0.1 eV per atom above the lowest, with another gap and another ranking of the magnetic orders. In our tests, r²SCAN's volumes for metals with moments on uranium, plutonium or americium ran from 6% too small to 15% too large.", "The moments on neptunium are the spins alone, without the orbital moment, which opposes the spin and is usually as large or larger. The real moments on neptunium, and their order, may be quite different, and in many such metals they vanish.", "The fillings of the 5f orbitals in these states weren't compared, so some of the difference between them may not be a coupling of the spins.", "Plain r²SCAN's moments in the antiferromagnetic metals that we tested were about right where the measured ones are large, but 1 to 2 μB too high where those are about 2 μB or less. Plain r²SCAN also gives moments, small or large, to many metals that have no magnetic order.", "DFT can miss strong correlation in the 5f bands of neptunium, so the real states at the Fermi level may be quite different."], "caution": "Some of these results are doubtful; see the notes after them.", "values": {"magnetic_order": "antiferromagnetic", "kind_of_order_is_decided_in_this_method": true, "net_moment_μB_per_formula_unit": 0.0, "site_moments_μB": {"Np": [3.57, -3.57], "Mn": [0.38, -0.38], "Co": [0.06, -0.06]}, "with_spin_orbit": {"sizes_of_spin_moments_μB": {"Np": 3.36, "Mn": 0.34}}, "without_it_on_the_same_k_points": {"sizes_of_spin_moments_μB": {"Np": 3.57, "Mn": 0.36}}, "list_of_orders": [{"order": "the ground state's order (spins opposed in half of the Np–Np pairs at 3.78 Å)", "energy_meV_per_magnetic_atom": -121}, {"order": "spins opposed in all of the Np–Np pairs at 3.78 Å", "energy_meV_per_magnetic_atom": -114}, {"order": "parallel spins on Np with Co opposed", "energy_meV_per_magnetic_atom": 0}, {"order": "parallel spins on Np with Mn opposed", "energy_meV_per_magnetic_atom": 196}]}, "structure": {"cell": {"a": 3.785, "c": 10.236}, "sites": [["Np", "2a", 0, 0, 0], ["Mn", "2c", 0, 0.5, 0.25], ["Co", "2d", 0, 0.5, 0.75], ["P", "4e", 0, 0, 0.3587]], "relaxed_in": "r²SCAN", "starting_structure": "a calculated one from the Alexandria database"}, "ground_state": {"method": "r²SCAN", "program": "dft", "energy_above_hull_meV_per_atom": 134}, "notes_on_the_results": {"notes": ["By their coarse meshes of k-points, the list's energies can be several meV off.", "Spins are opposed in half of the Np–Np pairs at 3.78 Å and in all at 5.35 Å. The spins form alternating (101) layers, 3.5 Å apart.", "This is the lowest state found from 24 collinear starts. The list's distances and energies, per Np, are from rougher runs with fewer k-points, on one structure close to the final one. With the two compared states relaxed and with the full k-points, this state lies 71 meV per Np below the state whose large Np spins are parallel. The list leaves out further states, from −57 up.", "In its magnetic order, a distortion strains the crystal by up to 0.8% and shifts atoms by up to 0.01 Å, which is averaged out in the structure that is given."]}}